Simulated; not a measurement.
{"formula": "La3Ge3Si2", "space_group": "Cmcm", "property": "electric field gradients and quadrupole couplings", "method": {"name": "r²SCAN", "program": "dft", "known_error": "In our tests on 74 crystals, 83 quadrupole couplings of various elements lay typically 10% from the measured ones, and within 25% four times in five, though small ones can be far off."}, "notes": ["The gradients are for atoms at rest. Vzz is the tensor's principal value of largest size. A coupling is the size of eQVzz/h, for the isotope's tabulated quadrupole moment Q (Stone, IAEA, INDC(NDS)-0833, 2021). A site's number counts its element's sites in the structure's order."], "caution": "Some of these results are doubtful; see the notes after them.", "values": {"sites": {"La1": {"Vzz_1e21_V_per_m2": -3.81, "asymmetry": 0.74, "Vzz_axis": "along c (towards a neighbouring Ge)", "isotope": "139La", "quadrupole_coupling_size_MHz": 19.0, "highest_NQR_line_MHz": 3.83}, "La2": {"Vzz_1e21_V_per_m2": 4.51, "asymmetry": 0.25, "Vzz_axis": "towards a neighbouring Si", "isotope": "139La", "quadrupole_coupling_size_MHz": 22.5, "highest_NQR_line_MHz": 4.79}, "Ge1": {"Vzz_1e21_V_per_m2": 11.2, "asymmetry": 0.43, "isotope": "73Ge", "quadrupole_coupling_size_MHz": 52.9, "highest_NQR_line_MHz": 8.68}, "Ge2": {"Vzz_1e21_V_per_m2": -12.0, "asymmetry": 0.06, "isotope": "73Ge", "quadrupole_coupling_size_MHz": 57.0, "highest_NQR_line_MHz": 9.5}, "Si": {"Vzz_1e21_V_per_m2": -4.75, "asymmetry": 0.09}}}, "structure": {"cell": {"a": 4.246, "b": 11.307, "c": 16.133}, "sites": [["La", "4c", 0, 0.0591, 0.25], ["La", "8f", 0, 0.3539, 0.0884], ["Ge", "4c", 0, 0.7804, 0.25], ["Ge", "8f", 0, 0.075, 0.0587], ["Si", "8f", 0, 0.3539, 0.6252]], "relaxed_in": "r²SCAN", "starting_structure": "a calculated one from the Alexandria database"}, "ground_state": {"method": "r²SCAN", "program": "dft", "energy_above_hull_meV_per_atom": 82, "magnetic_order": "none"}, "notes_on_the_results": {"notes": ["At Ge1, Ge2 and Si, a coarser mesh of k-points may change the gradient by up to a quarter, or by 0.04 × 10²¹ V/m² where it is small."]}, "run_times": {"this_property": ["r²SCAN single point with electric field gradients, 2 runs (16 atoms): 12 s (288 k-points) and 20 s (480 k-points) on 16 vCPUs (AMD EPYC)."]}}